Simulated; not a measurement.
{"formula": "Ba2Pt7In12", "space_group": "P-6", "property": "plasma frequency and Fermi velocity", "method": {"name": "r²SCAN", "program": "The DFT code and BoltzTraP2 26.3.1", "known_error": "In our tests on 28 metals, its plasma frequencies missed the measured ones by 13% in the median and were mostly too high, most of all in the magnets Fe and FeSn, at 1.7 and 2.6 times the measured."}, "notes": ["BoltzTraP2 interpolated the bands from 1029 irreducible k-points. The sums over the Fermi surface are at 300 K, without spin–orbit coupling. The plasma frequency is Drude's, unscreened. All electrons are taken to have one mean free path λ, which isn't calculated. Correlations that make electrons heavier are left out."], "structure": {"cell": {"a": 11.024, "c": 4.426}, "sites": [["Ba", "1a", 0, 0, 0], ["Ba", "1d", "1/3", "2/3", 0.5], ["Pt", "1e", "2/3", "1/3", 0], ["Pt", "3j", 0.0445, 0.4469, 0], ["Pt", "3k", 0.256, 0.2352, 0.5], ["In", "3j", 0.1254, 0.7286, 0], ["In", "3j", 0.3813, 0.1912, 0], ["In", "3k", 0.0334, 0.2794, 0.5], ["In", "3k", 0.5419, 0.4259, 0.5]], "relaxed_in": "r²SCAN", "starting_structure": "a calculated one from the Alexandria database"}, "values": {"plasma_frequency_eV": 3.56, "rms_fermi_velocity_1e5_m_per_s": 5.63, "resistivity_times_mean_free_path_1e-16_ohm_m2": 23.0, "lowest_plasma_frequency_eV": 2.42, "highest_plasma_frequency_eV": 5.13, "resistivity_times_mean_free_path_along_best_axis_1e-16_ohm_m2": 11.7, "resistivity_times_mean_free_path_along_worst_axis_1e-16_ohm_m2": 44.9}, "ground_state": {"method": "r²SCAN", "program": "dft", "energy_above_hull_meV_per_atom": 25, "magnetic_order": "none"}, "notes_on_the_results": {"notes": ["The plasma frequency is 2.42 eV in the ab plane and 5.13 along c, with a root mean square of 3.56. On their own k-mesh, these sums have 0.34 states per eV and atom at the Fermi level.", "The resistivity times λ is 44.9 × 10⁻¹⁶ Ω m² in the ab plane and 11.7 along c, with a harmonic mean of 23.0."]}, "run_times": {"this_property": ["r²SCAN single point with band energies, 10 runs (21 atoms, 144 k-points): from 24 s (bands at 30 k-points) to 3.6 min (bands at 320 k-points) on 16 vCPUs, summing to 24 min.", "BoltzTraP2, band interpolation and Boltzmann transport, 5 runs (21 atoms): from 3 s (11 bands, 30 irreducible k-points) to 13 s (12 bands, 1,029 irreducible k-points) on 4 vCPUs (AMD EPYC), summing to 35 s.", "Together these used 6.5 vCPU-hours."]}}